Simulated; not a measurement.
{"formula": "La2Pd6GaB", "space_group": "Pmmn", "property": "Bader charges", "method": {"name": "r²SCAN, with Bader's analysis of the density", "program": "our DFT code", "known_error": "In our tests on over 100 crystals, our DFT code's and VASP's mean charges of an element differed by 0.01 e in the median, and by about 0.3 e at most, in perchlorates, where our DFT code's match a calculation with all the electrons."}, "notes": ["Sites are numbered by element in the order of the structure's list, and are given only where an element's atoms differ by 0.05 e or more.", "A Bader charge is not an oxidation state: in a salt it's usually smaller, and in an alloy it also counts how the atoms share the space.", "Our own script averages the atoms' charges, and gives any maximum of the density on a bond between two like atoms of a non-metal or metalloid to those atoms.", "Electrons between the atoms, as in an electride, count as an atom's unless the density has a maximum there."], "values": {"mean_charges_e": {"La": 1.62, "Pd": -0.59, "Ga": 0.19, "B": 0.13}, "charges_of_unlike_sites_e": {"Pd1": -0.54, "Pd2": -0.48, "Pd3": -0.76}, "mean_basin_volumes_Å3": {"La": 21.2, "Pd": 19.9, "Ga": 15.7, "B": 6.6}}, "structure": {"origin_choice": 2, "cell": {"a": 5.764, "b": 8.735, "c": 7.316}, "sites": [["La", "4e", 0.25, 0.5301, 0.2169], ["Pd", "4e", 0.25, 0.5084, 0.6521], ["Pd", "4f", 0.0135, 0.25, 0.5122], ["Pd", "4f", 0.5057, 0.25, 0.1028], ["Ga", "2a", 0.25, 0.25, 0.8221], ["B", "2b", 0.25, 0.75, 0.6848]], "relaxed_in": "r²SCAN", "starting_structure": "a calculated one from the Alexandria database"}, "ground_state": {"method": "r²SCAN", "program": "our DFT code", "energy_above_hull_meV_per_atom": 68, "magnetic_order": "none"}, "run_times": {"this_property": ["Our DFT code, r²SCAN single point with Bader charges (20 atoms, 240 k-points): 37 s on 16 vCPUs (Intel Xeon)."]}}